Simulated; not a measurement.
{"formula": "MgCrP2O7", "space_group": "C2", "property": "surface energy and band edges", "of": {"face": "(0 2 1)", "terminations": ["O, with O at 1.14 Å beneath it as cut", "O, with O at 1.02 Å beneath it as cut"]}, "method": {"name": "r²SCAN+U (U = 1 eV on Cr) on a slab", "program": "dft"}, "notes": ["The cut isn't flat, but goes round some atoms.", "The cut breaks 7.5 Mg–O (1.99 to 2.22 Å) and 5.0 Cr–O (2.08 Å) bonds per nm², besides 2.5 Cr–O (2.62 Å) contacts, for the two new faces together.", "The slab's two sides differ, so its energy and stress are their means, and any pair of numbers is in the order of the terminations.", "With a U, the d or f electrons at a face may have several states, and no other was sought.", "The slab is bare and stoichiometric. A learned potential (PET-OMat) chose its cut.", "The remaining notes are on the crystal's structure and ground state.", "In our tests on oxides, the gap in r²SCAN with a U missed measured ones by 0.5 eV on average, and was about as often too wide as too narrow.", "r²SCAN+U can choose the wrong magnetic order, or give one to a crystal that really has none."], "caution": "Some of these results are doubtful; see the notes after them.", "structure": {"cell": {"a": 6.637, "b": 8.337, "c": 4.529, "beta": 105.02}, "sites": [["Mg", "2a", 0, 0, 0], ["Cr", "2a", 0, 0.3773, 0], ["P", "4c", 0.208, 0.677, 0.4098], ["O", "2b", 0, 0.6277, 0.5], ["O", "4c", 0.1268, 0.1865, 0.284], ["O", "4c", 0.1859, 0.8339, 0.2429], ["O", "4c", 0.2372, 0.5343, 0.2115]], "relaxed_in": "r²SCAN+U (U = 1 eV on Cr)", "starting_structure": "a calculated one from the Materials Project", "slab": {"atoms": 66, "thickness_A": 18.1, "surface_cell": {"a": 6.41, "b": 6.64, "gamma": 70.5}}}, "values": {"mean_surface_energy_J_per_m2": null, "ionisation_energy_eV": null, "electron_affinity_eV": null}, "ground_state": {"method": "r²SCAN+U", "program": "dft", "energy_above_hull_meV_per_atom": 25, "magnetic_order": "antiferromagnetic", "kind_of_order_is_decided_in_this_method": false}, "notes_on_the_results": {"notes": ["As cut, the slab has an electric field inside, from a polar cut or from charge that passes between its sides, and it wasn't relaxed. Another termination of this face needn't have one. Such a field tilts a slab's levels, and makes its energy depend on its thickness. So its figures are unreliable, and none is given as a value.", "The remaining notes are on the crystal's structure and ground state.", "Another structure of this formula, one from the Materials Project in space group P-1, lies 14 meV per atom below the crystal.", "The magnetic order is undecided, since the lowest states are too close to rank with confidence."], "on_the_method": {"known_error": "None applies, since it gives no value."}}, "run_times": {"this_property": ["The learned potential PET-OMat, first guess at the structure, which DFT may not use (22 atoms): 10 s on 4 vCPUs (Intel Xeon).", "The learned potential PET-OMat, screening and relaxations of candidate slabs, 6 runs: from 2.4 min (at most 96 atoms, 1 face) to 7.6 min (at most 96 atoms, 9 faces) on 16 vCPUs, summing to 28 min.", "r²SCAN+U single point, 26 runs (spin-polarised): from 12 s (22 atoms, 4×4×4 k-mesh) to 23 min (132 atoms, 45 k-points, cell with vacuum) on 16 vCPUs, summing to 98 min.", "r²SCAN+U relaxation in a fixed cell, 6 runs (spin-polarised): from 51 s (22 atoms, 72 k-points, 7 steps) to 6.6 min (110 atoms, 12 k-points, cell with vacuum, 7 steps) on 16 vCPUs (AMD EPYC), summing to 18 min.", "r²SCAN+U single point with band energies (110 atoms, 20 k-points, bands at 17 k-points, spin-polarised, cell with vacuum): 5.9 min on 16 vCPUs (AMD EPYC).", "r²SCAN+U single point with band energies (22 atoms, 36 k-points, bands at 1 k-point, spin-polarised): 17 s on 4 vCPUs (AMD EPYC).", "HSE06 single point with band energies (22 atoms, 36 k-points, bands at 2 k-points, spin-polarised): 44 s on 16 vCPUs (AMD EPYC).", "HSE06 single point, unfinished (66 atoms, 6 k-points, spin-polarised, cell with vacuum): 13 h on 16 vCPUs (AMD EPYC).", "Together these used 240 vCPU-hours.", "These runs were for 6 cuts of its faces together."]}}